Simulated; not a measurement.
{"formula": "YMg2As2", "space_group": "P-3m1", "property": "optical response and colour of a metal", "method": {"name": "r²SCAN", "program": "dft", "known_error": "In our tests on 21 metals, its reflectance near 633 nm missed the measured one by 4 percentage points in the median, but by 19 to 28 in copper, TiN and AuAl₂, and in an earlier test by 38 in VN."}, "notes": ["The spectrum is that of independent particles, without local fields or spin–orbit coupling. The free electrons' damping isn't calculated, but taken as 0.1 eV. The transitions between bands are smeared by 0.1 eV, and their lifetimes, which would smooth peaks and dips, are left out.", "A reflectance is a flat surface's at normal incidence, and the colour is that of its mirror reflection in daylight. They and ε are means over polarisations. The film is free-standing and has that mean ε, and the sunlight is AM1.5G. The sphere is far smaller than the wavelength, and a value for a range is a mean over photon energy. The dip is the lowest clear local minimum from 390 to 750 nm, and its place is only rough.", "The lowest plasmon is taken as the first energy at which ε₁ rises through zero with an ε₂ under 2, or under 5 if that zero is sharp. The strongest peak of energy loss can lie far higher. Over 8 eV ε₁ often grazes zero, so the plasmon can be many eV wide, and another zero could have counted. Its energy hasn't been tested against measurement."], "structure": {"cell": {"a": 4.305, "c": 6.926}, "sites": [["Y", "1a", 0, 0, 0], ["Mg", "2d", "1/3", "2/3", 0.3602], ["As", "2d", "1/3", "2/3", 0.7532]], "relaxed_in": "r²SCAN", "starting_structure": "a calculated one from the Alexandria database"}, "values": {"unscreened_plasma_energy_of_free_electrons_eV": 3.84, "least_unscreened_plasma_energy_over_polarisations_eV": 0.85, "polarisation_of_plasmon_and_onset": "across c", "lowest_plasmon_eV": 15.01, "interband_onset_eV": 0.66, "reflectance_percent": {"450 nm": 36, "550 nm": 24, "633 nm": 20, "650 nm": 19}, "permittivity_at_633_nm": {"ε1": 5.7, "ε2": 3.2}, "dip_in_reflectance": {"wavelength_nm": 720, "reflectance_percent": 18}, "interband_ε2": {"0.5 eV": 0.25, "0.75 eV": 1.5, "1 eV": 3.4, "1.25 eV": 9.4, "1.5 eV": 4.0, "2 eV": 2.9, "3 eV": 11, "5 eV": 12}, "colour_CIELAB": {"L*": 56, "a*": 0, "b*": -16, "C*": 16}, "sunlight_absorbed_by_an_opaque_piece_percent": 61, "daylight_through_a_10_nm_film_percent": 64, "width_of_hyperbolic_range_eV": 0.87, "absorption_of_a_small_sphere_in_water_um2_per_um3": {"400 to 700 nm": 8.0, "700 to 1350 nm": 16}, "mean_interband_ε2_from_800_to_2500_nm": 4.1}, "ground_state": {"method": "r²SCAN", "program": "dft", "energy_above_hull_meV_per_atom": 94, "magnetic_order": "none"}, "notes_on_the_results": {"notes": ["The free electrons' plasma energy is 3.84 eV (4.7 across c and 0.9 along c). The plasmon is given for light polarised across c, where the crystal conducts best. That polarisation's ε₁ first rises through zero at 1.58 eV, but with an ε₂ of 2.6 that is too damped to count as a plasmon. With such a loss a zero counts only if its width is under a fifth of its energy, and this one's width is 0.39 eV. The lowest zero that is sharp, or has little loss, is the plasmon at 15.01 eV.", "Up to 8 eV, the mean ε₂ of the transitions between bands has local peaks of 9.5 at 1.2 eV, 11 at 3.0 eV and 14 at 4.7 eV. For light polarised across c, the ε₂ of the transitions between bands first reaches 1 at 0.66 eV. A clear window, in which it stays under 1 just above the plasmon, is looked for only where the plasmon lies under 5 eV.", "At 633 nm, by axis, ε is 3.9 + 2.3i across c and 9.2 + 5.2i along c. Depending on the polarisation, it reflects 15% across c and 30% along c, a contrast of 15 points.", "Between 0.5 and 5 eV, a small sphere of it in water absorbs with its most prominent peak at 1.42 eV, where its cross-section for each volume is 29 μm² per μm³ and ε is −2.3 + 3.5i for the polarisation that absorbs most. By 5 eV that cross-section has risen further, to 39. The sphere's plasmon needs ε₁ near −3.5 and a small ε₂.", "From 0.3 eV, the lowest energy that is looked at, to 1.17 eV the crystal is hyperbolic: ε₁ is negative for one polarisation and positive for another, and in both larger in size than ε₂. The loss matters least at 0.61 eV, where ε is −46 + 10i across c and 16 + 0.89i along c. Its upper end is set by the positive ε₁, and just beyond it ε is 19 + 19i along c."]}, "run_times": {"this_property": ["r²SCAN single point with independent-particle optics (5 atoms, 700 k-points, 68 bands, k·p interpolation between the k-points): 40 s on 4 vCPUs (Intel Xeon)."]}}